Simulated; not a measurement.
{"formula": "Ba3TeO6", "space_group": "P2_1/c", "property": "refractive index and optical absorption", "method": {"name": "r²SCAN by independent particles, moved to HSE06's gap, without excitons, local fields, phonons or spin–orbit coupling", "program": "dft", "known_error": "In our tests on 54 crystals with direct gaps over 1.2 eV, it missed the refractive index measured below the gap by 3% on average, while Abbe numbers were about a quarter too high, and absorption near the edge was often only half the measured."}, "notes": ["If p, d or f levels of Te form a band edge, spin–orbit coupling mixes them, which can brighten a weak or forbidden transition, though not one that parity forbids.", "The remaining notes are on the crystal's structure and ground state.", "The gap in r²SCAN is typically 20 to 30% too narrow, by our tests."], "caution": "The crystal's structure or ground state is in some doubt; see the notes after the results.", "values": {"refractive_index_at_long_wavelengths": 1.88, "electronic_permittivity": 3.53, "refractive_index_at_589_nm": 1.91, "refractive_index_at_589_nm_by_polarisation": {"nearly perpendicular to the ab plane": 1.9, "along b": 1.91, "at 9° from a": 1.91}, "birefringence_at_long_wavelengths": 0.016, "birefringence_at_589_nm": 0.018, "abbe_number": 45, "onset_of_direct_absorption_at_1_per_μm_eV": 5.69, "onset_above_band_gap_eV": 0.5, "onset_of_direct_absorption_at_10_per_μm_eV": 6.29, "direct_absorption_at_589_nm_per_μm": 0, "efficiency_of_an_ideal_solar_cell_0.5_μm_thick_by_direct_absorption_percent": 0.0}, "structure": {"cell": {"a": 6.24, "b": 6.228, "c": 10.688, "beta": 124.61}, "sites": [["Ba", "2a", 0, 0, 0], ["Ba", "4e", 0.261, 0.0271, 0.7519], ["Te", "2d", 0.5, 0, 0.5], ["O", "4e", 0.2069, 0.0246, 0.2887], ["O", "4e", 0.3008, 0.69, 0.0411], ["O", "4e", 0.3692, 0.2454, 0.5502]], "relaxed_in": "r²SCAN", "starting_structure": "a calculated one from the Alexandria database"}, "ground_state": {"method": "r²SCAN", "program": "dft", "energy_above_hull_meV_per_atom": 16, "magnetic_order": "none"}, "notes_on_the_results": {"notes": ["Every transition is moved up by 1.10 eV, which makes the least direct gap 5.30 eV, as in HSE06. The band gap in HSE06 is 5.19 eV, and without phonons nothing is absorbed between the two.", "The transition across r²SCAN's least direct gap, at Γ, is forbidden or nearly so: its Kane energy 2|p|²/m is under 0.01 eV. The first transition at that point whose mean Kane energy is 1 eV or more lies 0.78 eV higher.", "Direct absorption that is under 1 per μm, but can still matter in a thick piece, begins at the least direct gap of 5.30 eV.", "The polarisations' onsets lie close together: their spread, from where one reaches 1 per μm to where all do, is 0.04 eV.", "Up to 12 eV, the mean ε₂, smoothed by 0.1 eV, has peaks of 5.0 at 8.3 eV and 4.9 at 9.8 eV.", "The onsets share the error of HSE06's gap. In our tests on crystals other than halides to which it gave 4 to 6 eV, HSE06 missed 14 measured band gaps by 0.4 eV on average, nearly always too narrow, and 28 edges of absorption by as much, either way.", "The remaining notes are on the crystal's structure and ground state.", "The crystal lies 16 meV per atom above another structure of this formula, one built by analogy with a form of Sr₃TeO₆, in space group P-1."]}, "run_times": {"this_property": ["HSE06 single point with band energies (20 atoms, 18 k-points, bands at 9 k-points): 19 s on 16 vCPUs (AMD EPYC).", "r²SCAN single point with independent-particle optics (20 atoms, 60 k-points, 30-point k-mesh for the optics, 181 bands, k·p interpolation between the k-points): 75 s on 4 vCPUs (AMD EPYC).", "r²SCAN single point with independent-particle optics (20 atoms, 60 k-points, 1 k-point for the optics, 68 empty bands): 33 s on 4 vCPUs (AMD EPYC).", "Together these used 12 vCPU-minutes."]}}